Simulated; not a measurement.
{"material": "amorphous Co₆₁B₃₄W₅", "nominal_atomic_percent": {"B": 34.0, "Co": 61.0, "W": 5.0}, "how_its_cells_were_made": "The learned potential PET-OMat-S 1.0 cooled 4 melts of about 100 atoms (starting temperature 2500 to 2600 K) at 69 to 70 K/ps, with its pressure corrected to DFT's, to 45% of their starting temperature, and then to 300 K in a few ps. VASP, in r²SCAN at one k-point, with collinear spin from a ferromagnetic start, then relaxed each glass's atoms and volume at 0 K. So fast a quench leaves more disorder than a real glass has, and the composition may really crystallise or unmix.", "cell": "Number 2 of 4. One cell's values scatter about the glass's.", "atoms_in_the_cell": {"B": 34, "Co": 62, "W": 5}, "structure": {"method": "A learned potential's quench, relaxed in r²SCAN by VASP.", "cubic_cell_side_angstrom": 9.746, "positions_angstrom": {"B": [[4.38, 9.49, 2.14], [1.66, 9.37, 8.91], [9.36, 6.98, 9.37], [3.73, 6.23, 2.08], [4.13, 4.6, 4.85], [3.44, 3.74, 9.66], [7.31, 9.59, 0.44], [8.17, 0.44, 6.83], [9.7, 3.21, 9.37], [0.8, 2.57, 6.44], [1.18, 9.36, 2.24], [7.85, 3.64, 5.62], [2.18, 5.36, 2.26], [0.04, 3.63, 5.14], [8.14, 9.4, 5.23], [0.48, 3.15, 3.15], [6.26, 8.96, 4.46], [8.56, 7.49, 5.36], [2.67, 7.92, 9.59], [7.37, 4.85, 6.91], [2.75, 2.25, 6.47], [8.39, 1.3, 0.04], [9.27, 1.68, 3.31], [1.62, 9.54, 5.38], [6.58, 6.67, 1.27], [3.38, 1.73, 3.94], [4.71, 6.31, 5.15], [9.7, 8.04, 2.43], [6.24, 4.41, 8.22], [9.14, 4.48, 2.32], [2.37, 5.61, 7.59], [8.92, 4.52, 0.59], [6.58, 2.49, 4.87], [5.47, 9.41, 7.64]], "Co": [[2.7, 3.52, 3.51], [7.96, 6.02, 2.92], [6.88, 0.86, 8.4], [3.5, 9.19, 8.1], [4.5, 2.7, 5.4], [4.95, 8.21, 6.13], [3.9, 1.84, 1.87], [1.49, 1.81, 4.8], [3.11, 1.65, 9.38], [8.96, 2.67, 1.5], [7.62, 5.79, 9.31], [2.27, 4.14, 5.76], [5.42, 3.26, 3.22], [8.91, 0.23, 1.75], [4.57, 1.59, 7.61], [8.07, 8.3, 3.54], [9.15, 1.81, 7.88], [6.3, 8.89, 2.12], [7.65, 3.27, 9.2], [6.0, 6.26, 7.23], [1.37, 7.43, 8.09], [6.36, 8.03, 9.14], [0.78, 8.31, 0.6], [0.79, 1.23, 0.06], [8.48, 5.49, 5.18], [3.91, 4.25, 1.73], [3.6, 0.44, 5.74], [0.39, 5.27, 8.9], [1.58, 0.76, 7.24], [3.0, 5.95, 4.07], [5.07, 0.26, 0.15], [6.96, 4.34, 1.55], [5.51, 5.87, 2.88], [6.26, 0.71, 5.92], [0.57, 7.23, 4.21], [8.76, 1.79, 5.47], [0.86, 5.92, 6.2], [7.23, 8.42, 6.85], [2.7, 9.59, 3.57], [7.45, 0.89, 3.7], [4.15, 4.35, 7.6], [5.26, 2.89, 9.53], [1.45, 1.6, 2.34], [8.19, 7.74, 1.08], [0.19, 9.68, 3.99], [4.49, 7.95, 3.66], [1.48, 3.78, 1.11], [8.07, 3.41, 3.67], [8.66, 6.61, 7.37], [5.1, 0.76, 3.73], [2.22, 7.5, 2.33], [0.31, 6.09, 1.52], [0.05, 8.68, 6.3], [9.22, 4.01, 7.1], [6.1, 4.63, 5.18], [6.61, 6.97, 4.89], [0.72, 4.96, 3.79], [2.6, 5.83, 0.18], [2.76, 9.58, 0.99], [4.41, 7.72, 0.94], [3.87, 6.92, 8.14], [6.65, 2.88, 7.02]], "W": [[6.62, 1.75, 1.53], [1.84, 3.38, 8.21], [5.14, 5.49, 0.04], [8.99, 9.09, 8.65], [2.65, 7.64, 5.83]]}}, "density": {"method": "The volume that VASP's r²SCAN gave after the learned potential's quench.", "known_error": "Against 31 measured amorphous metals it was 3% high on average, and its root-mean-square error in a change was 9%.", "g_per_cm3": 8.86}}